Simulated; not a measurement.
{"formula": "MgRh4In3", "space_group": "I4/mmm", "property": "relaxed structure and formation energy", "method": {"name": "r²SCAN", "program": "dft", "known_error": "On alloys and other crystals with few anions or none in our tests, it missed measured formation enthalpies by 0.05 eV per atom and volumes by 1.5% on average. Its competing phases and elements may have used any of our builds. Put on one zero, their energies agreed within 0.13 meV per atom in nine of ten, but about one magnetic run in fifty ended in another state."}, "notes": ["A learned potential took the relaxation's first steps, and DFT finished it. No distortion of lower symmetry was looked for, except any that an order of spins or orbitals brings, so the crystal may be unstable against one.", "In our tests the cohesive energies of 22 transition metals missed by 0.4 eV per atom on average, and a compound carries its elements' errors in proportion.", "The states at the Fermi level are averaged over about 0.1 eV.", "A label such as In1 counts that element's sites, in the structure's order.", "The formation energy is relative to hcp Mg, fcc Rh and tetragonal In.", "Our list of phases has no other structure of this formula, so none was compared."], "values": {"formation_energy_eV_per_atom": -0.589, "energy_above_hull_meV_per_atom": 0, "cohesive_energy_eV_per_atom": 4.42, "band_gap_eV": 0.0, "states_at_fermi_level_per_eV_per_atom": 0.16, "unenhanced_sommerfeld_coefficient_mJ_per_K2_per_mol_of_atoms": 0.38, "density_g_per_cm3": 10.12, "volume_Å3_per_atom": 16.01, "magnetic_order": "none", "dimensions_of_bonding": 3, "is_polar": false, "nearest_neighbours_Å": {"Rh–In": 2.73, "Mg–Rh": 2.75}, "neighbours": {"Mg": "8 Rh at 2.75 Å and 6 In (2 at 3.14 and 4 at 3.17 Å)", "Rh": "6 In (2 at 2.73, 2 at 2.75 and 2 at 2.77 Å), 2 Mg at 2.75 Å and 6 Rh (5 at 3.17 and 1 at 3.18 Å)", "In1": "8 Rh at 2.75 Å, 4 Mg at 3.17 Å and 2 In at 3.21 Å", "In2": "8 Rh (4 at 2.73 and 4 at 2.77 Å), 1 Mg at 3.14 Å and 5 In (4 at 3.18 and 1 at 3.21 Å)"}, "lowest_mixture_of_other_formulas": [{"formula": "MgRh6In5", "space_group": "Cmmm", "share_of_atoms": 0.5, "formation_energy_eV_per_atom": -0.571, "structure_is_from": "Alexandria"}, {"formula": "MgRh3In2", "space_group": "P-3m1", "share_of_atoms": 0.5, "formation_energy_eV_per_atom": -0.603, "structure_is_by_analogy": true}], "energy_above_that_mixture_meV_per_atom": -2}, "structure": {"cell": {"a": 4.49, "c": 12.705}, "sites": [["Mg", "2a", 0, 0, 0], ["Rh", "8g", 0, 0.5, 0.1248], ["In", "2b", 0, 0, 0.5], ["In", "4e", 0, 0, 0.2475]], "relaxed_in": "r²SCAN", "before_relaxation": {"source": "a calculated one from the Alexandria database", "space_group": "I4/mmm", "cell": {"a": 4.537, "c": 12.807}, "sites": [["Mg", "2a", 0, 0, 0], ["Rh", "8g", 0, 0.5, 0.1246], ["In", "2b", 0, 0, 0.5], ["In", "4e", 0, 0, 0.2474]]}}, "notes_on_the_results": {"notes": ["The hull is built from a list of measured and predicted phases of these elements, in the same method. Most of those were relaxed by a learned potential and then loosely by DFT, which in a few left the potential's cell as it was. Where a further search of such a phase's structure and magnetic order ended lower and lowers the hull, that result counts.", "The relaxed crystal is itself among the listed phases, one from Alexandria.", "No lower state came from starting with parallel spins."]}, "run_times": {"relaxation_and_ground_state": ["The learned potential PET-MAD, first guess at the structure, which DFT may not use (8 atoms): 14 s on 4 vCPUs (AMD EPYC).", "r²SCAN single point, 5 runs (8 atoms): from 7 s (243 k-points, light settings) to 15 s (800 k-points) on 4 vCPUs (AMD EPYC), summing to 53 s.", "r²SCAN relaxation (8 atoms, 288 k-points, 4 steps): 17 s on 4 vCPUs (AMD EPYC).", "r²SCAN single point with band energies (8 atoms, 400 k-points, bands at 174 k-points): 19 s on 4 vCPUs (AMD EPYC).", "Together these used 6.9 vCPU-minutes."]}}